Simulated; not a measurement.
{"formula": "Zr4GeC2", "space_group": "Cmcm", "property": "Bader charges", "method": {"name": "r²SCAN, with Bader's analysis of the density", "program": "our DFT code", "known_error": "In our tests on over 100 crystals, our DFT code's and VASP's mean charges of an element differed by 0.01 e in the median, and by about 0.3 e at most, in perchlorates, where our DFT code's match a calculation with all the electrons."}, "notes": ["Sites are numbered by element in the order of the structure's list, and are given only where an element's atoms differ by 0.05 e or more.", "A Bader charge is not an oxidation state: in a salt it's usually smaller, and in an alloy it also counts how the atoms share the space.", "Our own script averages the atoms' charges, and gives any maximum of the density on a bond between two like atoms of a non-metal or metalloid to those atoms.", "Electrons between the atoms, as in an electride, count as an atom's unless the density has a maximum there."], "values": {"mean_charges_e": {"Zr": 1.54, "Ge": -1.81, "C": -2.18}, "charges_of_unlike_sites_e": {"Zr1": 1.77, "Zr2": 1.26, "Zr3": 1.57}, "mean_basin_volumes_Å3": {"Zr": 14.5, "Ge": 25.6, "C": 15.5}}, "structure": {"cell": {"a": 3.461, "b": 11.269, "c": 11.752}, "sites": [["Zr", "4a", 0, 0, 0], ["Zr", "4c", 0, 0.4264, 0.25], ["Zr", "8f", 0, 0.2636, 0.6079], ["Ge", "4c", 0, 0.1084, 0.25], ["C", "8f", 0, 0.3638, 0.0612]], "relaxed_in": "r²SCAN", "starting_structure": "a calculated one from the Alexandria database"}, "ground_state": {"method": "r²SCAN", "program": "our DFT code", "energy_above_hull_meV_per_atom": 40, "magnetic_order": "none"}, "run_times": {"this_property": ["Our DFT code, r²SCAN single point with Bader charges (14 atoms, 450 k-points): 14 s on 16 vCPUs (AMD EPYC)."]}}